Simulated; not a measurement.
{"formula": "MoFe4Pt", "space_group": "F-43m", "property": "optical response and colour of a metal", "method": {"name": "r²SCAN", "program": "dft", "known_error": "In our tests on 21 metals, its reflectance near 633 nm missed the measured one by 4 percentage points in the median, but by 19 to 28 in copper, TiN and AuAl₂, and in an earlier test by 38 in VN."}, "notes": ["The spectrum is that of independent particles, without local fields or spin–orbit coupling. The free electrons' damping isn't calculated, but taken as 0.1 eV. The transitions between bands are smeared by 0.1 eV, and their lifetimes, which would smooth peaks and dips, are left out.", "A reflectance is a flat surface's at normal incidence, and the colour is that of its mirror reflection in daylight. They and ε are means over polarisations. The film is free-standing and has that mean ε, and the sunlight is AM1.5G. The sphere is far smaller than the wavelength, and a value for a range is a mean over photon energy.", "These are the figures of the magnetic order that is given, and can change much with that order. The plasma energy and colour can be far off if the moments are false.", "The lowest plasmon is taken as the first energy at which ε₁ rises through zero with an ε₂ under 2, or under 5 if that zero is sharp. The strongest peak of energy loss can lie far higher. Over 8 eV ε₁ often grazes zero, so the plasmon can be many eV wide, and another zero could have counted. Its energy hasn't been tested against measurement.", "The remaining notes are on the crystal's structure and ground state.", "r²SCAN puts the magnetic metals Cr, Fe and Co too low in energy beside many of their compounds, so one that has been made can seem unstable, most of all where that element is among its competing phases.", "r²SCAN can give a metal moments that are too large, or that the real one lacks, and can choose the wrong order."], "values": {"unscreened_plasma_energy_of_free_electrons_eV": 3.59, "lowest_plasmon_eV": 21.85, "interband_onset_eV": null, "reflectance_percent": {"450 nm": 58, "550 nm": 59, "633 nm": 59, "650 nm": 59}, "permittivity_at_633_nm": {"ε1": 2.8, "ε2": 30}, "interband_ε2": {"0.5 eV": 45, "0.75 eV": 54, "1 eV": 64, "1.25 eV": 45, "1.5 eV": 33, "2 eV": 30, "3 eV": 23, "5 eV": 10}, "colour_CIELAB": {"L*": 81, "a*": 0, "b*": 0, "C*": 0}, "sunlight_absorbed_by_an_opaque_piece_percent": 38, "daylight_through_a_10_nm_film_percent": 15, "absorption_of_a_small_sphere_in_water_um2_per_um3": {"400 to 700 nm": 9.7, "700 to 1350 nm": 3.6}, "mean_interband_ε2_from_800_to_2500_nm": 50}, "structure": {"cell": {"a": 6.743}, "sites": [["Mo", "4a", 0, 0, 0], ["Fe", "16e", 0.6257, 0.6257, 0.6257], ["Pt", "4c", 0.25, 0.25, 0.25]], "relaxed_in": "r²SCAN", "starting_structure": "a calculated one from the Alexandria database"}, "ground_state": {"method": "r²SCAN", "program": "dft", "energy_above_hull_meV_per_atom": 119, "magnetic_order": "ferrimagnetic"}, "notes_on_the_results": {"notes": ["The mean ε₁ first rises through zero at 0.44 eV, but with an ε₂ of 58 that is too damped to count as a plasmon. The lowest zero that is sharp, or has little loss, is the plasmon at 21.85 eV.", "Up to 8 eV, the mean ε₂ of the transitions between bands has a local peak of 67 at 0.9 eV. It is already over 1 at 0.3 eV, the lowest energy that is looked at, so no onset is given. A clear window, in which it stays under 1 just above the plasmon, is looked for only where the plasmon lies under 5 eV.", "The absorption of a small sphere of it in water has no strong, clear peak between 0.5 and 5 eV, but rises to 47 μm² per μm³ by 5 eV. The sphere's plasmon needs ε₁ near −3.5 and a small ε₂."]}, "run_times": {"this_property": ["r²SCAN single point with independent-particle optics (6 atoms, 11×11×11 k-mesh, 55 empty bands, k·p interpolation between the k-points, spin-polarised): 7.2 min on 4 vCPUs (AMD EPYC)."]}}